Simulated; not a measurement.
{"formula": "Y7Zn", "space_group": "P4/mmm", "property": "phonon-limited electrical resistivity", "method": {"name": "An attempt at harmonic phonons and their coupling to the electrons by linear response in r²SCAN, without spin–orbit coupling, and then at the Boltzmann equation, whose result our own script scales to the converged plasma energy", "program": "dft", "known_error": "In our tests it gave 0.35 to 1.6 times the measured resistivities of 37 compounds, and typically 0.85 times."}, "notes": ["Spin fluctuations are left out, and if they are strong here they would add to the resistivity."], "caution": "Some of these results are doubtful; see the notes after them.", "values": {"resistivity_300K_microohm_cm": null}, "structure": {"cell": {"a": 3.604, "c": 18.958}, "sites": [["Y", "1a", 0, 0, 0], ["Y", "2g", 0, 0, 0.2699], ["Y", "2h", 0.5, 0.5, 0.1362], ["Y", "2h", 0.5, 0.5, 0.4075], ["Zn", "1b", 0, 0, 0.5]], "relaxed_in": "r²SCAN", "starting_structure": "a calculated one from the Alexandria database"}, "ground_state": {"method": "r²SCAN", "program": "dft", "energy_above_hull_meV_per_atom": 41, "magnetic_order": "antiferromagnetic"}, "notes_on_the_results": {"notes": ["No value is given. The ground state has moments, which a run in PBEsol didn't keep, and this calculation is of the crystal without them.", "The run's numbers follow all the same. They may be far off.", "The DFT code relaxed the crystal again in r²SCAN, where its volume is 0.3% smaller. Linear response gave its harmonic phonons and their coupling to the electrons, on a mesh that stands for a supercell 14 Å wide. The electrons' smearing of 0.4 eV, with which the phonons were calculated, can hide a weak charge-density wave. For the sums over the Fermi surface, the phonons and their coupling were interpolated onto a much denser mesh.", "By the Boltzmann equation, phonons give a perfect crystal 113 μΩ cm at 300 K, as the inverse of its mean conductivity. It is 90.2 in the plane of a and b, and 228 along c.", "Carriers, in r²SCAN: a plasma energy of 2.78 eV, 1.58 states per eV per atom at the Fermi level, and a root mean square speed of 0.24 × 10⁶ m/s. The plasma energy is a root mean square over directions. It is 3.12 in the plane of a and b, and 1.96 along c. The density of states is averaged over much less than 0.1 eV, and a mean over that range differs from it.", "Scattering: λ = 0.79, and λ_tr = 0.85 with each collision counted by how much it turns the current. Half of λ_tr comes from phonons under 10.5 meV. The lifetime, by Drude's formula, is 5.59 fs.", "In μΩ cm, the resistivity is 1207 λ_tr over the square of the plasma energy in eV, times 0.98 for how fully 300 K excites the phonons, and times 0.86 for the rest: the current favours the states that scatter least, and the bands change within kT of the Fermi level. With only the temperature and the phonons' excitation changed, as in Ziman's formula, it rises by 0.345% per K at 300 K, and falls to 23.2 μΩ cm at 77 K, where that formula errs high. Half of the resistivity at 77 K comes from phonons under 10.1 meV.", "The mean free path, weighted by the current, is 1.63 nm. That is so short that a real crystal's resistivity would begin to saturate, below this value. A square wire 8 nm wide along a, the best of three directions at right angles, would have 104 μΩ cm, if its walls scatter every electron diffusely. Wires in other directions may differ: in our two tests on cubic metals, they gave up to 7% more in NiAl, and about twice as much in ReO₃.", "By Drude's formula, the resistivity is scaled from the plasma energy on the Fermi surface's mesh to the converged one. The mean free path isn't scaled, and its change with the mesh isn't given. With an eighth of the points on the mesh for the Fermi surface, the resistivity comes out within 1%, and the wire's differs by 1%. The density of states on the mesh for the Fermi surface is 7% above the converged one, so λ is probably about as much too high. The figure that is given for the states at the Fermi level is the converged one, and not the mesh's. There were 2 runs, in which the phonons' mesh, the k-points and the Fermi surface's mesh stood for supercells of the following widths. At 14, 29 and 86 Å, the Fermi surface wasn't well resolved, and λ was 0.79. The run at 14, 29 and 115 Å gave this result. The phonons' own mesh wasn't refined. At q = (0, 0, 0.5), q = (0.5, 0, 0.5) and q = (0.5, 0.5, 0.5) in the reciprocal axes of the cell that is given, where a distortion would double the primitive cell, the phonons are merely interpolated, so an instability there could be missed.", "The remaining notes are on the crystal's structure and ground state.", "DFT often gives a metal weak moments that the real one lacks, so this one's may not be real.", "In its magnetic order, a distortion shifts atoms by up to 0.02 Å, which is averaged out in the structure that is given."]}, "run_times": {"this_property": ["r²SCAN single point, 2 runs (8 atoms): 11 s (50 k-points) and 28 s (392 k-points) on 4 vCPUs (Intel Xeon).", "r²SCAN relaxation (8 atoms, 162 k-points, 4 steps): 30 s on 4 vCPUs (Intel Xeon).", "r²SCAN DFPT electron–phonon coupling with its ground state, Boltzmann resistivity and Eliashberg equations, 2 runs (8 atoms, 128 k-points, 16-point q-mesh): 9.9 min (8,192-point fine k- and q-mesh) and 11 min (3,456-point fine k- and q-mesh) on 60 vCPUs (AMD EPYC).", "Together these used 21 vCPU-hours."]}}